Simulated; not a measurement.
{"formula": "Bi2AlTe2BrCl4", "space_group": "C2/c", "property": "relaxed structure and formation energy", "method": {"name": "r²SCAN+rVV10", "program": "dft", "known_error": "On layered crystals in our tests, it missed measured formation enthalpies by 0.08 eV per atom and volumes by 1.9% on average. Its competing phases and elements may have used any of our builds. Put on one zero, their energies agreed within 0.13 meV per atom in nine of ten, but about one magnetic run in fifty ended in another state."}, "notes": ["A learned potential took the relaxation's first steps, and DFT finished it. No distortion of lower symmetry was looked for, except any that an order of spins or orbitals brings, so the crystal may be unstable against one.", "The values with spin–orbit coupling rest on a further run, with no atom moved. All the others leave it out. In our tests on four compounds of Pb, formation energies lay 0.12 eV per atom below measured enthalpies on average without the coupling, and 0.03 below with it.", "The hull is built from a list of measured and predicted phases of these elements, in the same method. Most of those were relaxed by a learned potential and then loosely by DFT, which in a few left the potential's cell as it was.", "Without spin–orbit coupling, which lowers free atoms of Tl, Pb, Bi and Po, the cohesive energy is too high.", "A label such as Bi1 counts that element's sites, in the structure's order.", "Our list of phases has no other structure of this formula, so none was compared.", "Its band edges weren't searched for again with spin–orbit coupling, so its gap with that may be too wide. Its two gaps alone don't show whether spin–orbit coupling has inverted the bands.", "Without spin–orbit coupling, the gap in r²SCAN+rVV10 of a compound of Pb, Bi or Po can be far wider than the real one, as it is in PbTe and Bi₂Te₃.", "With spin–orbit coupling a gap in r²SCAN+rVV10 is usually too narrow, unless the bands are inverted, so it needn't be nearer the real one than the gap without."], "structure": {"cell": {"a": 21.138, "b": 8.539, "c": 13.392, "beta": 99.06}, "sites": [["Bi", "8f", 0.0614, 0.1273, 0.1128], ["Bi", "8f", 0.067, 0.378, 0.6124], ["Al", "8f", 0.2339, 0.3757, 0.1754], ["Te", "8f", 0.0736, 0.3729, 0.9585], ["Te", "8f", 0.0798, 0.1234, 0.4641], ["Br", "4e", 0, 0.3749, 0.25], ["Br", "4e", 0, 0.8754, 0.25], ["Cl", "8f", 0.1658, 0.13, 0.766], ["Cl", "8f", 0.1691, 0.3846, 0.2831], ["Cl", "8f", 0.2097, 0.1614, 0.0923], ["Cl", "8f", 0.2159, 0.4177, 0.5829]], "relaxed_in": "r²SCAN+rVV10", "before_relaxation": {"source": "a measured one from the Crystallography Open Database", "space_group": "C2/c", "cell": {"a": 21.225, "b": 8.478, "c": 13.226, "beta": 99.28}, "sites": [["Bi", "8f", 0.0615, 0.1273, 0.1123], ["Bi", "8f", 0.0666, 0.3775, 0.6119], ["Al", "8f", 0.2338, 0.3755, 0.1737], ["Te", "8f", 0.0726, 0.3733, 0.9566], ["Te", "8f", 0.0786, 0.123, 0.4621], ["Br", "4e", 0, 0.376, 0.25], ["Br", "4e", 0, 0.8747, 0.25], ["Cl", "8f", 0.1662, 0.1278, 0.7684], ["Cl", "8f", 0.1697, 0.3874, 0.2839], ["Cl", "8f", 0.2081, 0.1622, 0.0899], ["Cl", "8f", 0.215, 0.4152, 0.5792]]}}, "values": {"formation_energy_eV_per_atom": -1.12, "energy_above_hull_meV_per_atom": 2, "cohesive_energy_eV_per_atom": 3.18, "band_gap_eV": 1.22, "gap_is_direct": true, "least_direct_gap_eV": 1.22, "density_g_per_cm3": 5.13, "volume_Å3_per_atom": 29.84, "magnetic_order": "none", "formation_energy_with_spin_orbit_eV_per_atom": -1.077, "band_gap_with_spin_orbit_eV": 0.43, "least_direct_gap_with_spin_orbit_eV": 0.43, "dimensions_of_bonding": 2, "is_polar": false, "nearest_neighbours_Å": {"Al–Cl": 2.14, "Bi–Te": 2.97, "Bi–Br": 3.21}, "neighbours": {"Bi1 and Bi2": "3 Te at 2.97 to 3.00 Å, 1 Cl at 3.20 to 3.25 Å and 2 Br at 3.21 to 3.30 Å [more Cl from 3.42 Å]", "Al": "4 Cl (2 at 2.14, 1 at 2.15 and 1 at 2.16 Å) [AlCl₄ tetrahedron, angles 105 to 117°]", "Te1 and Te2": "3 Bi at 2.97 to 3.00 Å", "Br1": "4 Bi (2 at 3.21 and 2 at 3.27 Å)", "Br2": "4 Bi (2 at 3.23 and 2 at 3.30 Å)", "Cl1 and Cl2": "1 Al at 2.14 Å", "Cl3 and Cl4": "1 Al at 2.15 to 2.16 Å and 1 Bi at 3.20 to 3.25 Å (Al–Cl–Bi 96 to 101°)"}, "lowest_mixture_of_other_formulas": [{"formula": "AlCl3", "space_group": "C2/m", "share_of_atoms": 0.4, "formation_energy_eV_per_atom": -1.856, "structure_is_from": "the Materials Project"}, {"formula": "BiTeBr", "space_group": "P3m1", "share_of_atoms": 0.3, "formation_energy_eV_per_atom": -0.548, "structure_is_from": "the Materials Project"}, {"formula": "BiTeCl", "space_group": "P6_3mc", "share_of_atoms": 0.3, "formation_energy_eV_per_atom": -0.718, "structure_is_from": "the Materials Project"}], "energy_above_that_mixture_meV_per_atom": 2}, "measured": ["Measured at 100 K: a = 21.225 Å, b = 8.478 Å, c = 13.226 Å and β = 99.28° (Biswas et al., Journal of the American Chemical Society, 2010; COD 4103367). The relaxed volume is 1.6% larger. In the measured cell, the relaxed fractional coordinates put every atom within 0.06 Å of its measured place.", "Measured: volume 29.36 Å³/atom (100 K, diffraction)."], "notes_on_the_results": {"notes": ["Through its 3 Te, 2 Br and 1 Cl, each Bi shares edges with 5 Bi, and corners with 2 Bi (Bi–Br–Bi 178°) and 1 Al. Through its 4 Cl, Al shares corners with 2 Bi.", "The strongest bonds, judged by their lengths, form layers, and the shortest contact between those is Bi–Cl at 3.42 Å.", "The formation energy is relative to rhombohedral Bi, fcc Al, trigonal Te, solid Br₂ and Cl₂ molecules.", "The relaxed crystal is itself among the listed phases, one from the Materials Project, and the Materials Project or the COD lists a sample in its space group.", "No moments survive from a start with parallel spins.", "The band gap is direct, at Γ. The conduction bands are as low at the zone-boundary point k = (1, 0, 0), to within 0.01 eV. Here k is in the reciprocal axes of the conventional cell."]}, "run_times": {"relaxation_and_ground_state": ["The learned potential PET-MAD, first guess at the structure, which DFT may not use (40 atoms): 12 s on 4 vCPUs (AMD EPYC).", "r²SCAN+rVV10 single point, 2 runs (40 atoms, 9 k-points): 9 s and 12 s (spin-polarised) on 16 vCPUs (AMD EPYC).", "r²SCAN+rVV10 relaxation, 2 runs (40 atoms): 27 s (36 k-points, 2 steps) and 35 s (9 k-points, 8 steps) on 16 vCPUs (AMD EPYC).", "r²SCAN+rVV10 single point with band energies, 2 runs (40 atoms, 9 k-points): 13 s (bands at 10 k-points) and 46 s (bands at 42 k-points) on 16 vCPUs (AMD EPYC).", "r²SCAN+rVV10+SOC single point with band energies (40 atoms, 9 k-points, bands at 9 k-points): 39 s on 16 vCPUs (AMD EPYC).", "Together these used 49 vCPU-minutes."]}}